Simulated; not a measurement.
{"series": "Ba on C's site in diamond, at each charge, as a scatterer of heat", "what_changes": "the charge", "about": "These values are gathered from the members' own records, and the series may have further members that aren't given here. A pair of members is compared in the methods that have both. The methods disagree on it if two put it in opposite orders, each by more than any stated margin, and it's otherwise too close to tell if one is within that margin. Signs are counted likewise. A percentage is null where the mean size is within the margin. Agreement between methods doesn't show that they're right.", "quantities": [{"quantity": "the thermal resistivity that 1e20 defects per cm³ add at 300 K, in m K/kW", "methods_and_checks": ["Each value is from VASP's force constants in that method, our T-matrix for one defect, and phono3py's Boltzmann equation, with our own sum over the three lowest branches. HSE06 and PBEsol take part of their force constants from r²SCAN, so the three aren't independent. Scattering by free carriers is left out, and for dopants that give them the measured added resistivity is typically four times r²SCAN's. For other impurities r²SCAN's is typically off by a factor of 1.6, either way. Both missed our pass mark of 1.5. Defects nearly always lower the conductivity, so the tally of signs says little here."], "members": [{"member": "a charge of +2", "r²SCAN": 2.12, "HSE06": 2.03}, {"member": "a charge of 0", "r²SCAN": 2.38, "HSE06": 2.18, "PBEsol": 2.31}, {"member": "a charge of −2", "r²SCAN": 2.26, "HSE06": 2.01, "PBEsol": 2.19}], "agreement": {"all methods": {"on_each_member's_sign": {"agree": 3, "disagree": 0}, "on_each_pair's_order": {"agree": 2, "disagree": 1}}, "HSE06 against r²SCAN": {"on_each_member's_sign": {"agree": 3, "disagree": 0}, "on_each_pair's_order": {"agree": 2, "disagree": 1}, "mean_difference": -0.18, "mean_absolute_difference_as_percent_of_the_mean_size": 8.0, "mean_absolute_difference_in_changes_between_members_as_percent_of_their_mean_size": 61.5}, "PBEsol against r²SCAN": {"on_each_member's_sign": {"agree": 2, "disagree": 0}, "on_each_pair's_order": {"agree": 1, "disagree": 0}, "mean_difference": -0.07, "mean_absolute_difference_as_percent_of_the_mean_size": 3.0, "mean_absolute_difference_in_changes_between_members_as_percent_of_their_mean_size": 0.0}}}, {"quantity": "the fall in the conductivity, as a mean over directions, at 300 K with 1e20 defects per cm³, in per cent", "methods_and_checks": ["Each value is from VASP's force constants in that method, our T-matrix for one defect, and phono3py's Boltzmann equation, with our own sum over the three lowest branches. HSE06 and PBEsol take part of their force constants from r²SCAN, so the three aren't independent. Scattering by free carriers is left out, and for dopants that give them the measured added resistivity is typically four times r²SCAN's. For other impurities r²SCAN's is typically off by a factor of 1.6, either way. Both missed our pass mark of 1.5. Defects nearly always lower the conductivity, so the tally of signs says little here."], "members": [{"member": "a charge of +2", "r²SCAN": 82.7, "HSE06": 83.6}, {"member": "a charge of 0", "r²SCAN": 84.3, "HSE06": 84.6, "PBEsol": 83.7}, {"member": "a charge of −2", "r²SCAN": 83.5, "HSE06": 83.5, "PBEsol": 83.0}], "agreement": {"margin": 1.0, "all methods": {"on_each_member's_sign": {"agree": 3, "disagree": 0}, "on_each_pair's_order": {"agree": 0, "disagree": 0, "too_close_to_tell": 3}}, "HSE06 against r²SCAN": {"on_each_member's_sign": {"agree": 3, "disagree": 0}, "on_each_pair's_order": {"agree": 0, "disagree": 0, "too_close_to_tell": 3}, "mean_difference": 0.4, "mean_absolute_difference_as_percent_of_the_mean_size": 0.5, "mean_absolute_difference_in_changes_between_members_as_percent_of_their_mean_size": 56.2}, "PBEsol against r²SCAN": {"on_each_member's_sign": {"agree": 2, "disagree": 0}, "on_each_pair's_order": {"agree": 0, "disagree": 0, "too_close_to_tell": 1}, "mean_difference": -0.55, "mean_absolute_difference_as_percent_of_the_mean_size": 0.7, "mean_absolute_difference_in_changes_between_members_as_percent_of_their_mean_size": null}}}, {"quantity": "the guest's mean stiffness against being moved alone, as a change in per cent from that of the atom that it replaces", "methods_and_checks": ["Each value is from VASP's force constants in that method, our T-matrix for one defect, and phono3py's Boltzmann equation, with our own sum over the three lowest branches. HSE06 and PBEsol take part of their force constants from r²SCAN, so the three aren't independent. Scattering by free carriers is left out, and for dopants that give them the measured added resistivity is typically four times r²SCAN's. For other impurities r²SCAN's is typically off by a factor of 1.6, either way. Both missed our pass mark of 1.5."], "members": [{"member": "a charge of +2", "r²SCAN": -33.0, "HSE06": -37.0}, {"member": "a charge of 0", "r²SCAN": -4.0, "HSE06": -6.0, "PBEsol": -7.0}, {"member": "a charge of −2", "r²SCAN": -22.0, "HSE06": -26.0, "PBEsol": -24.0}], "agreement": {"margin": 2.0, "all methods": {"on_each_member's_sign": {"agree": 3, "disagree": 0}, "on_each_pair's_order": {"agree": 3, "disagree": 0}}, "HSE06 against r²SCAN": {"on_each_member's_sign": {"agree": 3, "disagree": 0}, "on_each_pair's_order": {"agree": 3, "disagree": 0}, "mean_difference": -3.33, "mean_absolute_difference_as_percent_of_the_mean_size": 16.9, "mean_absolute_difference_in_changes_between_members_as_percent_of_their_mean_size": 6.9}, "PBEsol against r²SCAN": {"on_each_member's_sign": {"agree": 2, "disagree": 0}, "on_each_pair's_order": {"agree": 1, "disagree": 0}, "mean_difference": -2.5, "mean_absolute_difference_as_percent_of_the_mean_size": 19.2, "mean_absolute_difference_in_changes_between_members_as_percent_of_their_mean_size": 5.6}}}]}